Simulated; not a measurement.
{"formula": "Ti5Re4Ga", "space_group": "P4/mmm", "property": "optical response and colour of a metal", "method": {"name": "r²SCAN", "program": "dft", "known_error": "In our tests on 21 metals, its reflectance near 633 nm missed the measured one by 4 percentage points in the median, but by 19 to 28 in copper, TiN and AuAl₂, and in an earlier test by 38 in VN."}, "notes": ["The spectrum is that of independent particles, without local fields or spin–orbit coupling. The free electrons' damping isn't calculated, but taken as 0.1 eV. The transitions between bands are smeared by 0.1 eV, and their lifetimes, which would smooth peaks and dips, are left out.", "A reflectance is a flat surface's at normal incidence, and the colour is that of its mirror reflection in daylight. They and ε are means over polarisations. The film is free-standing and has that mean ε, and the sunlight is AM1.5G. The sphere is far smaller than the wavelength, and a value for a range is a mean over photon energy.", "The lowest plasmon is taken as the first energy at which ε₁ rises through zero with an ε₂ under 2, or under 5 if that zero is sharp. The strongest peak of energy loss can lie far higher. Over 8 eV ε₁ often grazes zero, so the plasmon can be many eV wide, and another zero could have counted. Its energy hasn't been tested against measurement."], "values": {"unscreened_plasma_energy_of_free_electrons_eV": 4.92, "least_unscreened_plasma_energy_over_polarisations_eV": 3.07, "polarisation_of_plasmon_and_onset": "across c", "lowest_plasmon_eV": 14.6, "interband_onset_eV": null, "reflectance_percent": {"450 nm": 51, "550 nm": 51, "633 nm": 52, "650 nm": 51}, "permittivity_at_633_nm": {"ε1": 8.9, "ε2": 23}, "interband_ε2": {"0.5 eV": 59, "0.75 eV": 44, "1 eV": 35, "1.25 eV": 18, "1.5 eV": 17, "2 eV": 23, "3 eV": 20, "5 eV": 15}, "colour_CIELAB": {"L*": 77, "a*": 0, "b*": 0, "C*": 0}, "sunlight_absorbed_by_an_opaque_piece_percent": 43, "daylight_through_a_10_nm_film_percent": 19, "width_of_hyperbolic_range_eV": 0.0, "absorption_of_a_small_sphere_in_water_um2_per_um3": {"400 to 700 nm": 9.6, "700 to 1350 nm": 5.6}, "mean_interband_ε2_from_800_to_2500_nm": 33}, "structure": {"cell": {"a": 3.144, "c": 15.292}, "sites": [["Ti", "1a", 0, 0, 0], ["Ti", "2g", 0, 0, 0.2005], ["Ti", "2g", 0, 0, 0.3952], ["Re", "2h", 0.5, 0.5, 0.1009], ["Re", "2h", 0.5, 0.5, 0.3043], ["Ga", "1d", 0.5, 0.5, 0.5]], "relaxed_in": "r²SCAN", "starting_structure": "a calculated one from the Alexandria database"}, "ground_state": {"method": "r²SCAN", "program": "dft", "energy_above_hull_meV_per_atom": 24, "magnetic_order": "none"}, "notes_on_the_results": {"notes": ["The free electrons' plasma energy is 4.92 eV (5.6 across c and 3.1 along c). The plasmon is given for light polarised across c, where the crystal conducts best. That polarisation's ε₁ first rises through zero at 1.34 eV, but with an ε₂ of 15 that is too damped to count as a plasmon. The lowest zero that is sharp, or has little loss, is the plasmon at 14.60 eV.", "Up to 8 eV, the mean ε₂ of the transitions between bands has a local peak of 28 at 3.9 eV. For light polarised across c, the ε₂ of the transitions between bands is already over 1 at 0.3 eV, the lowest energy that is looked at, so no onset is given. A clear window, in which it stays under 1 just above the plasmon, is looked for only where the plasmon lies under 5 eV.", "Between 0.5 and 5 eV, a small sphere of it in water absorbs with its most prominent peak at 1.33 eV, where its cross-section for each volume is 8.3 μm² per μm³ and ε is −0.51 + 15i for the polarisation that absorbs most. By 5 eV that cross-section has risen further, to 32. The sphere's plasmon needs ε₁ near −3.5 and a small ε₂.", "From 0.83 eV to 1.03 eV, ε₁ is negative for one polarisation and positive for another, and that is the widest of several such stretches. But to count as hyperbolic it has to be larger in size than ε₂ in both, and no such range is 0.05 eV wide. Within that stretch it comes nearest at 0.92 eV, where ε is −31 + 32i across c and 15 + 50i along c."]}, "run_times": {"this_property": ["r²SCAN single point with independent-particle optics (10 atoms, 392 k-points, 160 bands, k·p interpolation between the k-points): 2.8 min on 4 vCPUs (Intel Xeon)."]}}